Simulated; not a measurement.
{"formula": "Li2RuF6", "space_group": "P4_2/mnm", "property": "magnetic ordering temperature, exchange couplings and magnons", "method": {"name": "r²SCAN fit to collinear orders' energies, with a classical Monte Carlo", "program": "The DFT code and UppASD 6.0.2", "known_error": "On insulators in our tests, it came within a quarter of the measured ordering temperature for 8 of 17, and was mostly too high."}, "notes": ["The couplings are from the energies of collinear orders, with the relaxed crystal held. 13 runs were made, in cells of up to 36 atoms. The k-meshes have 50 to 100 points.", "The Curie–Weiss temperature is much rougher than an ordering temperature, and can have the wrong sign where couplings compete.", "A coupling's neighbours are the number of such pairs that an atom of its first site has, on average.", "With the same couplings, quantum spins S would have mean-field and Curie–Weiss temperatures (S + 1)/S times as large as these classical ones.", "The remaining notes are on the crystal's structure and ground state.", "r²SCAN can choose the wrong magnetic order, or give one to a crystal that really has none."], "caution": "Some of these results are doubtful; see the notes after them.", "values": {"neel_temperature_K": 1.2, "mean_field_temperature_K": 3.3, "curie_weiss_temperature_K": -6.3, "model_keeps_the_order": true, "magnon_bandwidth_meV": 1.2, "fastest_magnon_speed_km_per_s": 0.56, "mean_spins_with_what_they_induce_μB": {"Ru": 2.0}, "chief_couplings": [{"pair": "Ru–Ru", "distance_Å": 4.6, "neighbours": 4, "spins": "opposed", "J_meV": -0.24}, {"pair": "Ru–Ru", "distance_Å": 5.61, "neighbours": 8, "spins": "half opposed", "J_meV": -0.07}, {"pair": "Ru–Ru", "distance_Å": 6.51, "neighbours": 2, "spins": "parallel", "J_meV": -0.06}, {"pair": "Ru–Ru", "distance_Å": 9.14, "neighbours": 2, "spins": "parallel", "J_meV": 0.0}]}, "structure": {"cell": {"a": 4.601, "c": 9.136}, "sites": [["Li", "4e", 0, 0, 0.3317], ["Ru", "2a", 0, 0, 0], ["F", "4f", 0.2907, 0.2907, 0], ["F", "8j", 0.3039, 0.3039, 0.3392]], "relaxed_in": "r²SCAN", "starting_structure": "a calculated one from the Materials Project"}, "ground_state": {"method": "r²SCAN", "program": "dft", "energy_above_hull_meV_per_atom": 0, "magnetic_order": "antiferromagnetic"}, "notes_on_the_results": {"notes": ["They are fitted to E = −Σ J e·e over pairs of unit vectors, so a positive J favours parallel spins. There are 4 couplings, out to 9.1 Å, which take in those of longer bonds. The fit has no separate term for 2 bonds within that reach. The fit misses the energies by 0.00 meV per spin, where those energies span 1.2 meV per spin.", "All of one atom's couplings add up to: Ru +0.86 meV. In such a sum each counts as positive where it favours this order. In the model, parallel spins lie 1.2 meV per spin above this order, with the structure held.", "This order isn't quite stable in the model, but cooling it in UppASD finds nothing that is lower by a thousandth of its energy.", "In one direction its order has next to no stiffness, since its layers or chains are hardly coupled or since couplings cancel, and a lone layer or chain of such spins never quite orders. So the Monte Carlo's figure is only an estimate: the temperature at which the order spreads across the finite sample that was simulated, or across one of its layers. Whether and where the real crystal orders would depend on its anisotropy and on quantum fluctuations, which are left out. Couplings that oppose this order cancel 31% of those that favour it. The Monte Carlo's figure is sensitive to errors in that share.", "The magnons are from linear spin-wave theory without anisotropy. The lowest branch's long waves travel at up to 0.32 km/s. Another branch, with little or no gap, reaches 0.56 km/s, by the same theory in our own scripts. The second is taken as the magnons' speed.", "The remaining notes are on the crystal's structure and ground state.", "Without a U, the gap in r²SCAN of a compound with moments on an open d shell can be several times too narrow.", "The ground state leaves out spin–orbit coupling, which is strong on Ru, and can change or remove the moments, and with them the order and any gap."]}, "run_times": {"this_property": ["r²SCAN single point, 11 runs (36 atoms, spin-polarised): from 9 s (64 k-points) to 21 s (60 k-points) on 16 vCPUs (AMD EPYC), summing to 2.4 min.", "r²SCAN single point, 2 runs (18 atoms, 100 k-points, spin-polarised): 15 to 16 s each on 4 vCPUs (AMD EPYC).", "UppASD, classical Heisenberg Monte Carlo temperature scan with the model's ground state and spin waves (4 spins and 32 couplings per cell, supercells of some thousands of spins): 63 s on 16 vCPUs (AMD EPYC).", "Together these used 57 vCPU-minutes."]}}